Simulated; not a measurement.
{"formula": "BaCuScS3", "space_group": "Cmcm", "property": "lattice thermal conductivity", "of": {"temperature_K": 300}, "method": {"name": "the phonons' Boltzmann equation with three-phonon, four-phonon and isotope scattering, and wave-like tunnelling between branches, on forces from r²SCAN", "program": "The DFT code, phono3py 4.13 and FourPhonon 1.3, with our own scripts for the force constants", "known_error": "In our test of r²SCAN near 300 K on 44 crystals that are bonded in three dimensions, it lay typically 13% above single crystals' measured values and 50% above polycrystals', and one in ten was off by a factor of 2."}, "notes": ["The crystal is taken as perfectly ordered, and any mixing of its elements on one kind of site, as in a solid solution, would usually lower the conductivity, and greatly if their masses differ widely.", "The conductivity is a mean over directions, for the perfect lattice as it is at 0 K, whether or not that survives to this temperature.", "The force constants were fitted to the forces in 118 randomly displaced supercells, with Born charges found by perturbation theory with r²SCAN.", "The strongest bonds set the cubic forces' share, which says little of a loosely held atom.", "The carriers' medians are weighted by the heat that each mode carries, and that of the free path needn't be the product of the other two. These medians follow whichever modes still carry the heat, so more scattering can raise them.", "Branches are counted from the lowest at each wavevector.", "The phonons' mesh has 750 wavevectors, and a listed mode's share of the heat is that of all its equivalent wavevectors together. The modes nearest Γ also stand for the longer waves that the mesh misses, so their shares, and those of the lowest frequencies, depend on the mesh.", "Tunnelling between branches is in the conductivity, and is left out of the shares of the heat and of the medians.", "The grains' walls are taken to scatter every phonon. The values by axis within one grain have the bulk crystal's tunnelling.", "An element's sites are numbered in the order in which the structure lists them.", "Wavevectors q are in the reciprocal axes of the conventional cell.", "The remaining notes are on the crystal's structure and ground state.", "r²SCAN puts Cu's and Ag's filled d levels too high, so such a compound's gap is typically 0.6 to 1.1 eV too narrow, and can close."], "structure": {"cell": {"a": 3.894, "b": 13.446, "c": 9.804}, "sites": [["Ba", "4c", 0, 0.256, 0.25], ["Cu", "4c", 0, 0.5329, 0.25], ["Sc", "4a", 0, 0, 0], ["S", "4c", 0, 0.9375, 0.25], ["S", "8f", 0, 0.3732, 0.5544]], "relaxed_in": "r²SCAN", "starting_structure": "a calculated one from the Materials Project"}, "values": {"conductivity_W_per_m_K": 3.1, "conductivity_by_axis_W_per_m_K": {"a": 4.3, "b": 2.4, "c": 2.8}, "isotopically_pure_conductivity_W_per_m_K": 3.2, "conductivity_in_100_nm_grains_W_per_m_K": 2.3, "conductivity_by_axis_within_one_100_nm_grain_W_per_m_K": {"a": 3.3, "b": 1.5, "c": 2.2}, "frequency_below_which_heat_is_carried_in_100_nm_grains_cm-1": {"50%": 77, "90%": 194}, "percent_of_heat_by_the_lowest_three_branches_in_100_nm_grains": 43, "lattice_thermal_diffusivity_mm2_per_s": 1.8, "isochoric_heat_capacity_MJ_per_m3_K": 1.79, "heat_carriers": {"median_free_path_nm": 17, "median_speed_km_per_s": 2.6, "median_lifetime_ps": 8.7, "percent_of_heat_capacity_that_carries_half_the_heat": 1.6}, "frequency_below_which_heat_is_carried_cm-1": {"50%": 60, "90%": 180}, "percent_of_heat_by_frequency_cm-1": {"0 to 25": 15, "25 to 50": 28, "50 to 75": 18, "75 to 100": 12, "100 to 125": 7, "125 to 150": 4, "150 to 175": 6, "175 to 200": 4, "200 to 225": 2, "over 225": 4}, "percent_of_heat_by_branch": {"1": 15, "2": 17, "3": 24, "4": 3, "5": 6, "6": 4, "7 to 36": 32}, "modes_that_carry_the_most_heat": [{"branch": 3, "at": "q = (0, 1/5, 0)", "equivalent_wavevectors": 2, "frequency_cm-1": 24, "speed_km_per_s": 4.8, "lifetime_ps": 96, "percent_of_heat": 4.6}, {"branch": 3, "at": "q = (1/15, 0, 0)", "equivalent_wavevectors": 2, "frequency_cm-1": 31, "speed_km_per_s": 5.2, "lifetime_ps": 49, "percent_of_heat": 3.5}, {"branch": 2, "at": "q = (1/15, 1/5, 0)", "equivalent_wavevectors": 4, "frequency_cm-1": 22, "speed_km_per_s": 2.8, "lifetime_ps": 70, "percent_of_heat": 2.3}, {"branch": 1, "at": "q = (1/15, 0, 0)", "equivalent_wavevectors": 2, "frequency_cm-1": 17, "speed_km_per_s": 2.8, "lifetime_ps": 87, "percent_of_heat": 1.8}, {"branch": 2, "at": "q = (0, 0, 1/5)", "equivalent_wavevectors": 2, "frequency_cm-1": 20, "speed_km_per_s": 2.8, "lifetime_ps": 63, "percent_of_heat": 1.6}, {"branch": 1, "at": "q = (1/15, 1/5, 1/5)", "equivalent_wavevectors": 8, "frequency_cm-1": 27, "speed_km_per_s": 2.5, "lifetime_ps": 29, "percent_of_heat": 1.6}, {"branch": 3, "at": "q = (1/15, 1/5, 0)", "equivalent_wavevectors": 4, "frequency_cm-1": 40, "speed_km_per_s": 5.1, "lifetime_ps": 14, "percent_of_heat": 1.6}, {"branch": 3, "at": "q = (1/15, 1/5, 1/5)", "equivalent_wavevectors": 8, "frequency_cm-1": 49, "speed_km_per_s": 4.1, "lifetime_ps": 10, "percent_of_heat": 1.4}], "heat_capacity_weighted_anharmonic_linewidth_percent_of_frequency": 2.2, "cubic_forces_at_classical_thermal_displacements_percent_of_harmonic": 21, "four_phonon_percent_of_heat_carrying_phonons_scattering": 9, "tunnelling_percent_of_conductivity": 6}, "ground_state": {"method": "r²SCAN", "program": "dft", "energy_above_hull_meV_per_atom": 0, "magnetic_order": "none"}, "notes_on_the_results": {"notes": ["The conductivity would be 10% higher without four-phonon scattering, and unchanged in the relaxation-time approximation.", "Our own correction for the longest sound waves, which phono3py's mesh samples poorly, gives 10% of the conductivity.", "Tunnelling isn't calculated again for the mean values without four-phonon scattering, with one isotope of each element and in grains, but is held at 0.18 W/(m K).", "By the fitted force constants, the lowest optical mode at Γ is 65 cm⁻¹, moving the atoms mostly along a, with 68% of its kinetic energy on Ba and 24% on Cu; and the lowest mode of the waves that double the cell, at q = (0, 0, 1/2), is 41 cm⁻¹, moving the atoms mostly along b, with 50% of its kinetic energy on Ba, 23% on S (15% on S2) and 17% on Cu.", "A separate calculation of its harmonic spectrum, by frozen waves, found no imaginary mode at its own wavevectors."]}, "run_times": {"this_property": ["Drawing of randomly displaced supercells: 2 s on 4 vCPUs (AMD EPYC).", "r²SCAN single point, 104 runs: from 9 s (36 atoms, 12 k-points) to 39 s (60 atoms, 24 k-points) on 16 vCPUs (AMD EPYC), summing to 28 min.", "r²SCAN single point, 18 runs: from 18 s (48 atoms, 5 k-points) to 33 s (36 atoms, 2×2×2 k-mesh) on 4 vCPUs (AMD EPYC), summing to 7.8 min.", "r²SCAN DFPT permittivity and Born charges with their ground state (12 atoms, 96 k-points, further k-points of its own for the field's response): 29 s on 16 vCPUs (AMD EPYC).", "phono3py and FourPhonon, phonon Boltzmann transport with three-phonon scattering and randomly sampled four-phonon processes, after a fit of force constants to given forces (12 atoms, 750 three-phonon q-points): 2.8 min on 16 vCPUs (AMD EPYC).", "Together these used 8.9 vCPU-hours."]}}